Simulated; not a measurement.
{"step": "SiBr2I2* → SiBrI2* + Br*", "face": "Mo₅Si₃(110)", "about": "Part of a network of reactions for the thermal atomic layer deposition of Mo5Si3 on itself. The slab was cut from the crystal at rev-vdW-DF2's lattice (a = 9.661, c = 4.905 Å), and is 6.8 Å thick, with its lowest 39% of atoms held and Si outermost. In rev-vdW-DF2 it had the lowest surface energy of 18 endings of 3 low-index faces that aren't polar, each in its smallest cell, at chemical potentials midway between those of the film's equilibria with its two neighbouring solids. In rev-vdW-DF2's tests of this slab with Cl, CO and an adatom, a finer k-mesh than the energies' moved an energy of adsorption by up to 0.01 eV (0.7%), a wider cell (where the site was the same) by 0.010 eV (0.5%), and more held layers by 0.11 eV (5.8%), where the percentages are of those energies' mean size.", "method": "Plane-wave PAW DFT in our DFT code. rev-vdW-DF2 made the structures and vibrations, from starts that learned potentials proposed, and r²SCAN+rVV10, optB88-vdW and RPBE are single points on those structures. optB88-vdW is close kin to rev-vdW-DF2, so their agreement shows little, and RPBE has no dispersion, so it binds large fragments too weakly. A star marks what is adsorbed. Each fragment is alone in its cell on a clean face, where a film that grows is crowded and rough. Energies are electronic, with no zero-point energy unless they say so. The slab is Mo30Si24, with its lowest 21 atoms held, in a cell of 1.01 nm² by 25 Å, with a dipole correction. Its k-mesh is 2×2 shifted for structures and 3×3 for energies, which are extrapolated from a Gaussian smearing of 0.2 eV. Each energy had a search for lower electronic states. rev-vdW-DF2's also tested for a magnet, and the other methods have spin only where it found one. Wavenumbers are with the slab held still, so by the reduced mass the stretch of a bond to one of its atoms is too low, by up to about half where that atom is much the lighter. Reactants and products are each at their lowest found, and apart, from runs that aren't among those timed here. For a metal complex that any cycle doses, a whole silane, H2, O2, O3 and N2O, that is only among the forms in which it lands from the gas. Free molecules and solids were relaxed in rev-vdW-DF2 too, in cells and meshes of their own, and each method has one cutoff for them and the slab. Atoms count as bonded within 1.22 times the sum of their covalent radii plus 0.1 Å, and hollows of different stacking aren't told apart.", "search": "The learned potential PET-MAD began 18 scans and 40 guesses with the bonds half made, and refined the lowest. Another learned potential climbed from 32 copies of the lowest tops. DFT tried 3 of the lowest paths, and a lower one may exist. Moves between sites and conformers are taken to be faster than the step. One calculator jumped between all these structures, which is the likely cause of any warning on its trajectory's energy.", "known_errors": ["Against 15 barriers of small molecules on Ru, Rh, Ir and NiAl, derived from measurements (three are those of functionals that match molecular beams, one of them RPBE), the mean absolute error was 0.41 eV (46% of the mean size) in rev-vdW-DF2, 0.50 (55%) in r²SCAN+rVV10, 0.35 (39%) in optB88-vdW and 0.16 (18%) in RPBE. On average rev-vdW-DF2 put the 7 from the gas 0.56 eV (77%) too low, the 5 splittings on the surface 0.29 eV (31%) too low and the 3 recombinations 0.28 eV (22%) too high. In rev-vdW-DF2, 29 differences between them of over 0.2 eV (0.87 on average) were 58% off, and 86% had the right sign. So rev-vdW-DF2 missed our pass mark (0.2 eV and 25%, with differences under 50% off and 85% right in sign). RPBE met it. Trends between faces are barely tested. No measured case had a halogen, a precursor or a large ligand, or was on Mo or a silicide.", "A random 162 steps were searched again on PET-MAD alone, about three times as hard and from another seed. In rev-vdW-DF2 its top was over 0.1 eV lower (about 14% of a typical barrier) in 24, and that much higher in 11. Only 10 of the lower ones were converged saddles that lead to the products, and those were at most 0.5 eV lower.", "As a test of the program alone, VASP made r²SCAN+rVV10 single points on the same structures for 1099 steps of smaller fragments without spin. Its barriers differed from our DFT code's by a mean 0.004 eV (0.6% of their mean size), and by at most 0.03."], "outcome": "The top is a saddle that was converged on DFT's forces, with a negative curvature along its mode. DFT relaxations from its two sides gave the structures before and after it. Those could stop at 0.05 eV/Å, so either may be a shelf and no true minimum. It's the highest point of a path of several stages, not all of which DFT followed. The reactants are still whole on both sides of this saddle, so it only changes how they're bound. A further search went on from there towards the products, and its top lies 1.28 eV lower in rev-vdW-DF2.", "reaction_energy_eV": {"rev-vdW-DF2": -0.41, "r²SCAN+rVV10": -0.32, "optB88-vdW": -0.41, "RPBE": -0.21, "range": "0.20 eV, 59% of their mean size (0.09 eV without RPBE)", "signs": "agree"}, "in_rev-vdW-DF2": {"apart": {"SiBr2I2*": "Si to 1 Si; I to 2 Mo (×2)", "Br*": "Br to 2 Mo", "SiBrI2*": "Si to 1 Si; I to 2 Mo (×2)"}, "along_the_path": {"before": {"eV_against_the_top_on_the_structures_mesh": -0.05, "parting_Br1–Si2_Å": 2.24, "bonded": "I to 2 Mo"}, "top": {"eV_against_the_top_on_the_structures_mesh": 0.0, "parting_Br1–Si2_Å": 2.34, "bonded": "I to 2 Mo"}, "after": {"eV_against_the_top_on_the_structures_mesh": -1.68, "parting_Br1–Si2_Å": 2.63, "bonded": "Br to 2 Mo; Si to 1 Si; I to 2 Mo"}}, "at_the_top": {"bonds_to_the_slab_Å": {"I5–Mo(s)": [2.8, 2.81]}, "own_bonds_Å": {"Br1–Si2": 2.34, "Si2–Br3": 2.26, "Si2–I4": 2.49, "Si2–I5": 2.81}, "bader_charge_e": -0.31, "bader_charges_e": {"Br1": -0.55, "Si2": 1.43, "Br3": -0.6, "I4": -0.36, "I5": -0.23}, "work_function_eV": {"clean": 4.92, "with_it": 4.74}, "d_band_centre_of_the_bonded_atoms_when_clean_eV": -0.32, "largest_move_of_a_slab_atom_Å": 0.15, "wavenumbers_cm-1": "31i 6 22 27 28 37 50 66 80 88 106 117 277 357 398", "structure_Å": "Br1 0.00 0.00 1.95; Si2 -1.60 1.14 3.22; Br3 -3.15 -0.33 3.96; I4 -0.64 2.47 5.10; I5 -3.06 2.86 1.56; Mo(s) -1.97 3.74 -0.89; Mo(s) -3.84 1.73 -0.88"}}, "run_times": ["a search for a fragment's poses with the learned potential PET-MAD (59 atoms): 517 s on 16 vCPUs (AMD EPYC).", "a search for a step's saddles with the learned potential PET-MAD, 2 runs (59 atoms): 768 to 1,194 s each on 16 vCPUs (AMD EPYC, Intel Xeon).", "rev-vdW-DF2 search for a saddle and its ends in our DFT code, with the learned potential PET-MAD choosing the steps, 3 runs (59 atoms): 421 to 1,000 s each on 16 vCPUs (AMD EPYC, Intel Xeon).", "rev-vdW-DF2 relaxation of a slab in our DFT code (54 atoms): 20 s on 16 vCPUs (AMD EPYC).", "rev-vdW-DF2 single point on a slab in our DFT code, with a search for lower electronic states, 3 runs (54 to 59 atoms): 17 to 175 s each on 16 vCPUs (AMD EPYC, Intel Xeon).", "r²SCAN+rVV10 single point on a slab in our DFT code, with a search for lower electronic states, 2 runs (54 to 59 atoms): 51 to 90 s each on 16 vCPUs (AMD EPYC).", "optB88-vdW single point on a slab in our DFT code, with a search for lower electronic states, 2 runs (54 to 59 atoms): 27 to 41 s each on 16 vCPUs (AMD EPYC, Intel Xeon).", "RPBE single point on a slab in our DFT code, with a search for lower electronic states, 2 runs (54 to 59 atoms): 32 to 41 s each on 16 vCPUs (Intel Xeon).", "searches for saddles and their ends with a learned potential, and not DFT (59 atoms): 27 s on one shared H100.", "rev-vdW-DF2 force constants of an adsorbate by finite differences in our DFT code (59 atoms): 274 s on 16 vCPUs (AMD EPYC)."]}